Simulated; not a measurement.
{"formula": "BiMgO2F", "space_group": "P4mm", "property": "Bader charges", "method": {"name": "r²SCAN, with Bader's analysis of the density", "program": "our DFT code", "known_error": "In our tests on over 100 crystals, our DFT code's and VASP's mean charges of an element differed by 0.01 e in the median, and by about 0.3 e at most, in perchlorates, where our DFT code's match a calculation with all the electrons."}, "notes": ["A Bader charge is not an oxidation state: in a salt it's usually smaller, and in an alloy it also counts how the atoms share the space.", "Our own script averages the atoms' charges, and gives any maximum of the density on a bond between two like atoms of a non-metal or metalloid to those atoms.", "The values leave out spin–orbit coupling.", "The remaining notes are on the crystal's structure and ground state.", "With spin–orbit coupling a gap in r²SCAN is usually too narrow, so it needn't be nearer the real one than the gap without."], "structure": {"cell": {"a": 3.836, "c": 4.833}, "sites": [["Bi", "1a", 0, 0, 0], ["Mg", "1b", 0.5, 0.5, 0.3704], ["O", "2c", 0.5, 0, 0.236], ["F", "1b", 0.5, 0.5, 0.7643]], "relaxed_in": "r²SCAN", "starting_structure": "a calculated one from the Open Quantum Materials Database"}, "values": {"mean_charges_e": {"Bi": 1.93, "Mg": 1.76, "O": -1.4, "F": -0.9}, "mean_basin_volumes_Å3": {"Bi": 20.9, "Mg": 4.8, "O": 14.8, "F": 15.8}}, "ground_state": {"method": "r²SCAN", "program": "our DFT code", "energy_above_hull_meV_per_atom": 2, "magnetic_order": "none"}, "notes_on_the_results": {"notes": ["The remaining notes are on the crystal's structure and ground state.", "Without spin–orbit coupling, a wide gap in r²SCAN of an oxide of Bi is typically within about 10% of the measured edge of absorption."]}, "run_times": {"this_property": ["Our DFT code, r²SCAN single point with Bader charges (5 atoms, 490 k-points): 6 s on 4 vCPUs (AMD EPYC)."]}}